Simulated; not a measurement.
{"series": "Guests put into the same voids of amorphous W₂C, in which only the guest changes", "guest": "Sn", "host": "amorphous W₂C", "what": "One extra Sn atom, put in turn into each cell's roomiest void and the roomiest that lies 4.5 Å or more from that, and the lowest way that was found out of the place in which it comes to rest. That can be the site of a host atom, which it has pushed away. These are single hops, often uphill or with neighbours moving too, and not a path across the film.", "method": "Plane-wave PAW DFT in our DFT code, in neutral cells at the host's own lattice, with a Gaussian smearing of 0.1 eV and no vibrational terms. r²SCAN relaxed the atoms to about 0.025 eV/Å, and ran climbing-image elastic bands to 0.06, at the one k-point (¼, ¼, ¼) and without the program's default test that a top has only one unstable direction. Its energies are single points with a search for lower electronic states, on a shifted 2×2×2 mesh, with a smooth cutoff centred on 510 eV, and are extrapolated to no smearing. PBEsol and RPBE have the same structures, scaled to the host's volume in that functional, with no relaxation or search of their own, so a very low barrier can come out negative. They start from r²SCAN's state, or for a foreign guest from V to Ni afresh, with a moment on it.", "search": "The learned potential PET-MAD-S 1.6 let the guest fall, up to six times, to any lower state that it found within 2 Å or behind a barrier under 0.3 eV. It then pulled it in up to 16 directions until it rested in a well 2 Å or more away, and relaxed up to six of those paths. r²SCAN ran up to four of the lowest. From r²SCAN's start, another learned potential then made bands to up to 32 points around the guest, and r²SCAN ran up to three of the lowest. Where r²SCAN met a lower start, both searches proposed again from there, for up to six rounds in all. r²SCAN's lowest band from the last start that moves the guest 1.8 Å or more is given, with any that ends in a well preferred. In 1 of the voids a like guest's result pointed to a much lower path or site, so its path, or its whole structure with this guest in its place, was tried too, with more rounds from any lower start. ", "definitions": "The solution energy is the cell's with the guest, less the host's and that of an atom of the guest's element. Where the host relaxed to a lower state once the guest was taken out, that state is the reference (host_settled_by_eV). The barrier is the path's top over its start, and the top over the element is the sum of those two. Any settling of the glass along the path counts in its top and end. Where the guest's resting place includes the chief moves of a still lower state, which the same cell reached once a guest was taken out in another run, that one is the reference (host_settled_in_another_run_by_eV). An element's reference is its crystal, relaxed in each functional: white (β) Sn. A rate is (kT/h) exp(−barrier/kT), with that prefactor assumed, for a guest that is already at the start. It ignores the hop back, and so is no rate of diffusion. Neighbours lie within 0.45 Å of the sum of the two covalent radii. Charges and volumes are Bader's, and are null where the program warned of unstable basins at or beside the guest, and for Be, whose charges proved erratic. Moments are Hirshfeld's, and in a host that is otherwise no magnet a small one on the cell alone may be an artefact. atoms_near lists those within 3.6 Å of the guest, by their x, y and z from it in Å. band is at the one k-point, and gives each image's distance of the guest from its start in Å, and its energy in eV. Of the other bands, an unfinished one was usually stopped as too high, so its top is no saddle, and one to no well ends under 0.05 eV below its top. band's_warnings are the program's own codes. estimated_change_at_a_relaxed_volume_eV comes from the pressures and the bulk modulus, and isn't included in any value.", "lab_check": "This missed its check. It rests on three loose measurements of Cu's activation energy, with a mark of 25% on average. The last probably includes the energy of solution, and our mean top over the element is 58% under it. We found no value that we could use for amorphous Ta–N, Ta–Si–N, Ti–Si–N, W–N or a carbide. In 32 scored cases in metallic glasses the same barrier was on average 53% off, and too low in all. So these single hops' barriers and rates shouldn't be taken for those of long-range diffusion. No solution energy was checked.", "known_errors": "Sites differ, so in nitrides and carbides a case's mean solution energy has a standard error of about 0.24 eV (34% of its typical size), and its mean barrier one of 0.23 eV (18%). In other hosts those are 0.16 eV (26%) and 0.18 eV (16%). A missed path leaves a barrier too high, and a missed site leaves a solution energy too high and usually its barrier too low. A settling of the glass that no run exposed counts as binding, and leaves a solution energy too low. The later rounds of the search lowered the first round's top by over 0.1 eV in 161 of 791 voids. In 5% of hops the motion across the top is chiefly the host's, so the barrier of the guest's own step may differ. In 15 cases, a search twice as hard from another seed moved 90 solution energies by a mean of 0.24 eV (31% of their mean size): 22 down and 14 up by over 0.1 eV, and at worst by 2.0. It moved 88 barriers by a mean of 0.29 eV (22% of their mean size): 22 down and 24 up by over 0.1 eV, and at worst by 2.5. It moved those 15 cases' mean barriers by a mean of 0.16 eV (12% of their mean size). Going from the one k-point to the mesh moved 1309 barriers of voids and vacancies by a mean of 0.05 eV (5% of their mean size), and a 3×3×3 mesh then moved 16 voids' barriers by a mean of 0.02 eV (1% of their mean size). VASP's r²SCAN, on the same structures, differed from 23 barriers by a mean of 0.005 eV (0.5% of their mean size). The test of a top's order left 13 voids' barriers unchanged, 12 of them in metallic glasses. Three more, in trial cells of nitrides, gave no comparison, as the repeat found a lower start. No larger cell was tried.", "the_host": {"cells": "3 periodic cells with no surface, chosen from four or five for a low energy and no strong Bragg peak, though so small a cell can be partly ordered or demixed. Learned potentials quenched them from the melt (NEP89, under 1 GPa, at about 200 and 800 K/ps). The learned PET-MAD-S 1.6 annealed each briefly and kept whichever of 510 or more local disturbances, swaps of unlike atoms among them, lowered it, and r²SCAN relaxed it to about zero stress. Such a glass can still settle further, and a deposited film can be more porous, less pure or crystalline.", "atoms_in_a_cell": {"C": 36, "W": 72}, "in_r²SCAN_without_spin": {"density_g_cm3": 16.52, "one_cell's_rough_bulk_modulus_GPa": 310, "states_at_the_Fermi_level_per_eV_and_atom": 0.44, "mean_Bader_charges_e": {"C": -1.6, "W": 0.8}}}, "over_the_voids": {"solution_energy_eV": {"count": 6, "mean": {"r²SCAN": 2.59, "PBEsol": 2.29, "RPBE": 2.58}, "r²SCAN's_range": [1.15, 4.01], "r²SCAN's_standard_error": 0.46, "methods'_agreement_beyond_0.05_eV": {"on_each_member's_sign": {"agree": 6, "disagree": 0}, "on_each_pair's_order": {"agree": 15, "disagree": 0}}}, "barrier_eV": {"count": 6, "mean": {"r²SCAN": 2.88, "PBEsol": 3.09, "RPBE": 2.76}, "r²SCAN's_range": [1.53, 5.23], "r²SCAN's_standard_error": 0.6, "methods'_agreement_beyond_0.05_eV": {"on_each_member's_sign": {"agree": 6, "disagree": 0}, "on_each_pair's_order": {"agree": 14, "disagree": 1}}}, "top_over_the_element_eV": {"count": 6, "mean": {"r²SCAN": 5.46, "PBEsol": 5.39, "RPBE": 5.33}, "r²SCAN's_range": [3.63, 7.55], "r²SCAN's_standard_error": 0.64, "methods'_agreement_beyond_0.05_eV": {"on_each_member's_sign": {"agree": 6, "disagree": 0}, "on_each_pair's_order": {"agree": 13, "disagree": 1, "too_close_to_tell": 1}}}}, "voids": [{"cell": 1, "took_the_site_of_a_host_atom": "W", "solution_energy_eV": {"r²SCAN": 3.75, "PBEsol": 3.42, "RPBE": 3.66}, "end_over_start_eV": {"PBEsol": 1.68, "RPBE": 1.6}, "log10_of_the_hop's_rate_per_s": {"100 °C": {"r²SCAN": -12.5, "PBEsol": -15.6, "RPBE": -13.1, "spread": 3.1}, "400 °C": {"r²SCAN": -0.9, "PBEsol": -2.6, "RPBE": -1.2, "spread": 1.7}}, "host_settled_in_another_run_by_eV": {"r²SCAN": 0.63}, "in_r²SCAN": {"start's_distance_from_the_void_Å": 2.1, "at_the_start": {"neighbours": {"C": {"count": 1, "shortest_Å": 2.42, "mean_Å": 2.42}, "W": {"count": 9, "shortest_Å": 2.67, "mean_Å": 2.97}}, "charge_e": 0.19, "volume_Å³": 18.1, "moment_μB": 0.0, "atoms_near": "C -1.69 0.60 -1.62; W -1.25 -1.85 1.46; W 1.71 2.07 0.13; W 1.24 -1.38 -1.95; W -1.81 1.50 1.76; C 1.94 -1.30 1.79; W -0.01 1.27 -2.69; W -1.24 2.73 -0.64; W -2.97 -0.57 -0.57; C 1.15 2.07 2.07; W 3.15 -0.89 0.18; C -2.81 -0.51 1.71; W 1.28 -3.00 0.86; W -1.07 -3.09 -1.24; W 2.33 0.50 2.67"}, "host_atoms_displaced_over_1_Å_at_the_start": {"C": 2, "W": 3}, "rise_in_the_cell's_pressure_on_insertion_GPa": 4.1, "estimated_change_at_a_relaxed_volume_eV": {"solution_energy": -0.21, "barrier": -0.07}, "at_the_top": {"neighbours": {"C": {"count": 1, "shortest_Å": 2.21, "mean_Å": 2.21}, "W": {"count": 9, "shortest_Å": 2.65, "mean_Å": 2.87}}, "charge_e": 0.2, "volume_Å³": 16.9, "moment_μB": 0.0, "atoms_near": "C 1.09 -1.84 0.55; W 0.80 2.52 0.08; W -1.06 -2.29 1.02; W -1.29 0.88 -2.28; W 0.51 0.92 2.66; W 1.95 0.80 -1.94; W 0.40 -1.51 -2.46; W -2.18 0.04 2.02; C -0.48 -1.06 2.75; W -2.07 2.17 0.50; W 2.60 -1.45 -0.70; C -0.96 2.71 -1.15; C -0.79 -2.75 -1.20; C -1.35 1.86 2.60"}, "moving_most_across_the_top": "C, 2.2 Å from the guest", "at_the_end": {"neighbours": {"C": {"count": 1, "shortest_Å": 2.17, "mean_Å": 2.17}, "W": {"count": 9, "shortest_Å": 2.7, "mean_Å": 2.88}}, "charge_e": 0.26, "volume_Å³": 16.9, "moment_μB": 0.0}, "jump_Å": 2.41, "neighbours_left_behind": 4, "other_atoms_that_moved_over_1_Å": ["C 2.4", "W 1.7", "W 1.2", "W 1.1"], "band": [[0.0, 0.0], [0.4, 0.98], [0.4, 0.83], [0.5, 1.71], [0.5, 0.88], [0.8, 0.54], [0.9, 1.19], [1.4, 1.69], [1.9, 1.52], [2.3, 2.01], [2.4, 1.64]], "other_bands'_tops_eV": ["5.03 (unfinished)"], "moved_with_spin": false, "rise_in_the_cell's_pressure_from_start_to_top_GPa": 0.62}}, {"cell": 1, "took_the_site_of_a_host_atom": "W", "solution_energy_eV": {"r²SCAN": 4.01, "PBEsol": 3.71, "RPBE": 3.96}, "barrier_eV": {"r²SCAN": 1.53, "PBEsol": 1.64, "RPBE": 1.63}, "top_over_the_element_eV": {"r²SCAN": 5.54, "PBEsol": 5.35, "RPBE": 5.59}, "end_over_start_eV": {"r²SCAN": -0.76, "PBEsol": -0.61, "RPBE": -0.63}, "log10_of_the_hop's_rate_per_s": {"100 °C": {"r²SCAN": -7.7, "PBEsol": -9.3, "RPBE": -9.1, "spread": 1.6}, "400 °C": {"r²SCAN": 1.7, "PBEsol": 0.8, "RPBE": 1.0, "spread": 0.9}}, "host_settled_in_another_run_by_eV": {"r²SCAN": 0.63}, "in_r²SCAN": {"start's_distance_from_the_void_Å": 1.8, "at_the_start": {"neighbours": {"C": {"count": 2, "shortest_Å": 2.3, "mean_Å": 2.38}, "W": {"count": 8, "shortest_Å": 2.74, "mean_Å": 2.88}}, "charge_e": 0.6, "volume_Å³": 15.7, "moment_μB": 0.0, "atoms_near": "C -1.45 -1.38 1.13; C 1.33 -2.04 -0.39; C 0.45 2.43 -0.86; W -0.92 1.31 -2.22; W -0.70 -2.64 -0.30; W 2.34 1.49 0.33; W 0.58 1.07 2.51; W -1.73 2.24 0.14; W -2.14 0.34 2.02; W 0.96 -1.39 -2.45; C 1.30 -1.08 2.64; W 1.96 1.48 -2.12; C -0.67 -0.46 -3.42; W 3.24 -1.30 -0.51"}, "host_atoms_displaced_over_1_Å_at_the_start": {"C": 1, "W": 1}, "rise_in_the_cell's_pressure_on_insertion_GPa": 3.83, "estimated_change_at_a_relaxed_volume_eV": {"solution_energy": -0.18, "barrier": 0.02}, "at_the_top": {"neighbours": {"C": {"count": 2, "shortest_Å": 2.1, "mean_Å": 2.3}, "W": {"count": 9, "shortest_Å": 2.55, "mean_Å": 2.83}}, "charge_e": 0.46, "volume_Å³": 15.0, "moment_μB": 0.0}, "moving_most_across_the_top": "W, 2.6 Å from the guest", "at_the_end": {"neighbours": {"C": {"count": 1, "shortest_Å": 2.22, "mean_Å": 2.22}, "W": {"count": 10, "shortest_Å": 2.63, "mean_Å": 2.98}}, "charge_e": 0.38, "volume_Å³": 16.7, "moment_μB": 0.0}, "jump_Å": 3.25, "neighbours_left_behind": 7, "other_atoms_that_moved_over_1_Å": ["W 2.3", "C 2.0", "W 1.6"], "band": [[0.0, 0.0], [0.2, 0.21], [0.6, 1.32], [1.0, 0.87], [1.2, 0.88], [1.6, 1.61], [2.1, 1.6], [2.5, 1.66], [2.7, 1.53], [2.9, 0.19], [3.2, -0.58]], "other_bands'_tops_eV": ["2.19 (unfinished)", "3.07 (unfinished)", "6.85 (unfinished)", "2.32 (unfinished)"], "moved_with_spin": false, "rise_in_the_cell's_pressure_from_start_to_top_GPa": -0.19}}, {"cell": 2, "solution_energy_eV": {"r²SCAN": 2.6, "PBEsol": 2.4, "RPBE": 2.68}, "barrier_eV": {"r²SCAN": 4.12, "PBEsol": 4.26, "RPBE": 3.92}, "top_over_the_element_eV": {"r²SCAN": 6.72, "PBEsol": 6.66, "RPBE": 6.6}, "end_over_start_eV": {"r²SCAN": 0.98, "PBEsol": 1.04, "RPBE": 0.85}, "log10_of_the_hop's_rate_per_s": {"100 °C": {"r²SCAN": -42.8, "PBEsol": -44.7, "RPBE": -40.0, "spread": 4.7}, "400 °C": {"r²SCAN": -17.7, "PBEsol": -18.8, "RPBE": -16.2, "spread": 2.6}}, "in_r²SCAN": {"start's_distance_from_the_void_Å": 1.4, "at_the_start": {"neighbours": {"W": {"count": 10, "shortest_Å": 2.63, "mean_Å": 2.9}}, "charge_e": -0.1, "volume_Å³": 17.9, "moment_μB": 0.0}, "host_atoms_displaced_over_1_Å_at_the_start": {"C": 2, "W": 1}, "rise_in_the_cell's_pressure_on_insertion_GPa": 4.46, "estimated_change_at_a_relaxed_volume_eV": {"solution_energy": -0.27, "barrier": -0.23}, "at_the_top": {"neighbours": {"C": {"count": 1, "shortest_Å": 2.59, "mean_Å": 2.59}, "W": {"count": 9, "shortest_Å": 2.47, "mean_Å": 2.83}}, "charge_e": 0.0, "volume_Å³": 17.1, "moment_μB": 0.0}, "moving_most_across_the_top": "W, 2.5 Å from the guest", "at_the_end": {"neighbours": {"W": {"count": 11, "shortest_Å": 2.61, "mean_Å": 2.96}}, "charge_e": 0.01, "volume_Å³": 17.5, "moment_μB": 0.0}, "jump_Å": 2.9, "neighbours_left_behind": 7, "other_atoms_that_moved_over_1_Å": ["W 2.1", "C 1.9", "W 1.2"], "band": [[0.0, 0.0], [0.1, 0.26], [0.2, 1.0], [0.1, 0.2], [0.1, 0.48], [0.2, 1.67], [1.0, 2.78], [2.1, 3.29], [2.8, 4.11], [2.9, 1.94], [2.9, 1.06]], "band's_warnings": ["neb_end_point"], "other_bands'_tops_eV": ["4.54 (unfinished)", "5.46 (unfinished)"], "moved_with_spin": false, "rise_in_the_cell's_pressure_from_start_to_top_GPa": 1.63}}, {"cell": 2, "solution_energy_eV": {"r²SCAN": 1.15, "PBEsol": 0.92, "RPBE": 1.21}, "barrier_eV": {"r²SCAN": 2.48, "PBEsol": 2.94, "RPBE": 2.23}, "top_over_the_element_eV": {"r²SCAN": 3.63, "PBEsol": 3.86, "RPBE": 3.44}, "end_over_start_eV": {"r²SCAN": 1.78, "PBEsol": 2.27, "RPBE": 1.59}, "log10_of_the_hop's_rate_per_s": {"100 °C": {"r²SCAN": -20.6, "PBEsol": -26.8, "RPBE": -17.2, "spread": 9.6}, "400 °C": {"r²SCAN": -5.4, "PBEsol": -8.9, "RPBE": -3.6, "spread": 5.3}}, "in_r²SCAN": {"start's_distance_from_the_void_Å": 0.8, "at_the_start": {"neighbours": {"W": {"count": 10, "shortest_Å": 2.65, "mean_Å": 2.88}}, "charge_e": 0.04, "volume_Å³": 16.8, "moment_μB": 0.0, "atoms_near": "W -0.03 -1.91 -1.83; W -1.67 1.24 1.64; C 0.91 2.12 -1.33; W -2.05 -1.72 0.60; W 1.17 2.24 1.10; W 2.43 -0.42 1.24; W -0.13 0.73 -2.72; C 1.02 -1.42 2.37; W -1.43 2.39 -0.96; W 0.63 -2.84 0.77; W 2.49 0.39 -1.73; C 3.00 1.28 0.27; C -0.88 3.13 0.99; W 0.62 0.51 3.35; C -2.35 0.91 -2.39; C -3.23 -0.18 1.29"}, "host_atoms_displaced_over_1_Å_at_the_start": {"C": 4}, "rise_in_the_cell's_pressure_on_insertion_GPa": 3.89, "estimated_change_at_a_relaxed_volume_eV": {"solution_energy": -0.2, "barrier": -0.63}, "at_the_top": {"neighbours": {"C": {"count": 1, "shortest_Å": 2.35, "mean_Å": 2.35}, "W": {"count": 8, "shortest_Å": 2.64, "mean_Å": 2.85}}, "charge_e": 0.2, "volume_Å³": 18.4, "moment_μB": 0.0, "atoms_near": "C 1.22 0.28 1.98; W -2.02 1.10 -1.28; W 0.01 -0.35 -2.63; W -0.56 -0.45 2.70; W 1.74 -1.71 1.39; W 2.44 -0.69 -1.27; W 2.55 1.31 0.69; W -1.78 -2.24 1.02; W -1.44 2.56 0.95; C -2.96 1.16 0.66; C 0.14 -3.14 0.93; C 1.43 -1.97 -2.47; W -2.06 -2.19 -1.76; W 0.69 2.18 2.66; C -1.32 1.61 2.85"}, "moving_most_across_the_top": "the guest", "at_the_end": {"neighbours": {"W": {"count": 7, "shortest_Å": 2.64, "mean_Å": 2.79}}, "charge_e": 0.1, "volume_Å³": 18.9, "moment_μB": 0.0}, "jump_Å": 2.49, "neighbours_left_behind": 7, "other_atoms_that_moved_over_1_Å": ["W 1.9", "W 1.6", "C 1.0"], "band": [[0.0, 0.0], [0.1, 0.01], [0.2, 0.32], [0.4, 0.75], [0.8, 2.16], [1.8, 2.52], [2.5, 1.87]], "other_bands'_tops_eV": ["5.28", "6.42 (unfinished)"], "moved_with_spin": false, "rise_in_the_cell's_pressure_from_start_to_top_GPa": 3.92}}, {"cell": 3, "solution_energy_eV": {"r²SCAN": 1.69, "PBEsol": 1.32, "RPBE": 1.69}, "barrier_eV": {"r²SCAN": 2.02, "PBEsol": 1.99, "RPBE": 1.79}, "top_over_the_element_eV": {"r²SCAN": 3.71, "PBEsol": 3.32, "RPBE": 3.48}, "end_over_start_eV": {"r²SCAN": 1.38, "PBEsol": 1.38, "RPBE": 1.25}, "log10_of_the_hop's_rate_per_s": {"100 °C": {"r²SCAN": -14.4, "PBEsol": -14.0, "RPBE": -11.3, "spread": 3.1}, "400 °C": {"r²SCAN": -2.0, "PBEsol": -1.8, "RPBE": -0.3, "spread": 1.7}}, "in_r²SCAN": {"start's_distance_from_the_void_Å": 0.8, "at_the_start": {"neighbours": {"C": {"count": 1, "shortest_Å": 2.27, "mean_Å": 2.27}, "W": {"count": 11, "shortest_Å": 2.63, "mean_Å": 2.97}}, "charge_e": 0.21, "volume_Å³": 17.0, "moment_μB": 0.0}, "host_atoms_displaced_over_1_Å_at_the_start": {"C": 2}, "rise_in_the_cell's_pressure_on_insertion_GPa": 3.73, "estimated_change_at_a_relaxed_volume_eV": {"solution_energy": -0.19, "barrier": -0.23}, "at_the_top": {"neighbours": {"C": {"count": 2, "shortest_Å": 2.36, "mean_Å": 2.4}, "W": {"count": 7, "shortest_Å": 2.55, "mean_Å": 2.88}}, "charge_e": 0.34, "volume_Å³": 17.9, "moment_μB": 0.0, "atoms_near": "C -2.26 0.63 -0.16; C 0.36 -1.22 -2.09; W 0.07 -0.35 2.52; W 0.49 0.99 -2.33; W -2.36 -1.13 0.86; W 2.65 0.27 0.74; W -1.70 -0.77 -2.42; W -1.94 2.31 -1.15; W 1.94 -2.57 0.57; C 1.99 0.25 2.83; C 0.07 3.03 -1.79; W 2.42 -1.58 -2.03; C -1.54 1.25 -2.95; C 3.24 0.21 -1.50"}, "moving_most_across_the_top": "the guest", "at_the_end": {"neighbours": {"C": {"count": 1, "shortest_Å": 2.36, "mean_Å": 2.36}, "W": {"count": 9, "shortest_Å": 2.55, "mean_Å": 2.91}}, "charge_e": 0.09, "volume_Å³": 17.9, "moment_μB": 0.0}, "jump_Å": 2.44, "neighbours_left_behind": 8, "other_atoms_that_moved_over_1_Å": ["W 2.2", "C 1.1"], "band": [[0.0, 0.0], [0.1, 0.3], [0.1, 0.85], [0.2, 0.87], [0.3, 1.22], [0.3, 1.32], [0.2, 1.3], [0.2, 1.04], [0.5, 1.32], [1.3, 2.02], [2.4, 1.33]], "other_bands'_tops_eV": ["2.97", "2.82 (unfinished)", "4.19 (unfinished)"], "moved_with_spin": false, "rise_in_the_cell's_pressure_from_start_to_top_GPa": 1.83}}, {"cell": 3, "took_the_site_of_a_host_atom": "W", "solution_energy_eV": {"r²SCAN": 2.32, "PBEsol": 1.99, "RPBE": 2.24}, "barrier_eV": {"r²SCAN": 5.23, "PBEsol": 5.61, "RPBE": 5.07}, "top_over_the_element_eV": {"r²SCAN": 7.55, "PBEsol": 7.61, "RPBE": 7.31}, "end_over_start_eV": {"r²SCAN": 0.12, "PBEsol": 0.13, "RPBE": 0.13}, "log10_of_the_hop's_rate_per_s": {"100 °C": {"r²SCAN": -57.7, "PBEsol": -62.9, "RPBE": -55.5, "spread": 7.4}, "400 °C": {"r²SCAN": -26.0, "PBEsol": -28.9, "RPBE": -24.8, "spread": 4.1}}, "in_r²SCAN": {"start's_distance_from_the_void_Å": 2.3, "at_the_start": {"neighbours": {"C": {"count": 2, "shortest_Å": 2.47, "mean_Å": 2.5}, "W": {"count": 11, "shortest_Å": 2.66, "mean_Å": 2.95}}, "charge_e": 0.38, "volume_Å³": 16.1, "moment_μB": 0.0}, "host_atoms_displaced_over_1_Å_at_the_start": {"W": 3}, "rise_in_the_cell's_pressure_on_insertion_GPa": 4.34, "estimated_change_at_a_relaxed_volume_eV": {"solution_energy": -0.26, "barrier": -0.66}, "at_the_top": {"neighbours": {"C": {"count": 1, "shortest_Å": 2.42, "mean_Å": 2.42}, "W": {"count": 7, "shortest_Å": 2.54, "mean_Å": 2.79}}, "charge_e": 0.24, "volume_Å³": 17.7, "moment_μB": 0.0}, "moving_most_across_the_top": "the guest", "at_the_end": {"neighbours": {"C": {"count": 2, "shortest_Å": 2.3, "mean_Å": 2.34}, "W": {"count": 9, "shortest_Å": 2.6, "mean_Å": 2.91}}, "charge_e": 0.32, "volume_Å³": 17.1, "moment_μB": 0.0}, "jump_Å": 2.73, "neighbours_left_behind": 9, "other_atoms_that_moved_over_1_Å": ["W 2.8"], "band": [[0.0, 0.0], [0.1, 0.49], [0.3, 1.45], [1.2, 3.95], [2.3, 5.12], [3.2, 4.61], [3.2, 4.63], [3.0, 3.92], [2.8, 1.56], [2.7, 0.5], [2.7, 0.26]], "other_bands'_tops_eV": ["5.24 (unfinished)", "5.31 (unfinished)", "5.34 (unfinished)"], "moved_with_spin": false, "rise_in_the_cell's_pressure_from_start_to_top_GPa": 3.81}}], "run_times": ["a search for paths on the learned potential PET-MAD-S 1.6 (109 atoms): 5,154 s on 16 vCPUs (AMD EPYC).", "r²SCAN relaxations and elastic bands in our DFT code, for a guest in a void, 15 runs (109 atoms): 25 to 109 s each on one H100.", "searches for saddles and their ends with a learned potential, and not DFT, 6 runs (109 atoms): 20 to 135 s each on one shared H100.", "searches for lower electronic states, and single points in r²SCAN, PBEsol and RPBE, in our DFT code, 6 runs (109 atoms): 74 to 91 s each on one H100.", "a search for paths on the learned potential PET-MAD-S 1.6 (109 atoms): 1,311 s on 4 vCPUs (AMD EPYC).", "r²SCAN relaxation of an element's crystal in our DFT code (2 atoms): 33 s on 8 vCPUs (AMD EPYC).", "PBEsol relaxation of an element's crystal in our DFT code (2 atoms): 26 s on 8 vCPUs (AMD EPYC).", "RPBE relaxation of an element's crystal in our DFT code (2 atoms): 28 s on 8 vCPUs (AMD EPYC).", "searches for lower electronic states, and single points in r²SCAN, PBEsol and RPBE, in our DFT code, 3 runs (108 atoms): 27 to 38 s each on one H200."]}